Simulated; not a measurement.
{"formula": "BaSrPdO3", "space_group": "Imm2", "property": "effective masses", "method": {"name": "r²SCAN without spin–orbit coupling or phonons, as the bare bands' conductivity masses, averaged over each edge's carriers at 300 K", "program": "The DFT code and BoltzTraP2 26.3.1"}, "notes": ["A carrier's mass is the harmonic mean over directions.", "The distance to the next band is the least at one k-point, among the states within 0.1 eV of the edge.", "Values are capped at 50 mₑ. A heavier mass is only rough, and the interpolation's noise can make it far too light.", "Coordinates of k are in the reciprocal axes of the conventional cell."], "caution": "Some of these results are doubtful; see the notes after them.", "values": {"electron_mass_mₑ": 0.5, "electron_masses_by_direction_mₑ": {"along b": 0.17, "along a": 6.0, "along c": 8.3}, "electron_density_of_states_mass_mₑ": 1.7, "effective_density_of_conduction_states_at_300_K_per_cm3": 5.7e+19, "conduction_bottom_at": "zone-boundary point k = (0, 0, 1)", "distance_to_the_next_conduction_band_eV": 2.49, "hole_mass_mₑ": 2.2, "hole_masses_by_direction_mₑ": {"along b": 1.1, "along a": 2.4, "along c": "over 50"}, "hole_density_of_states_mass_mₑ": 4.5, "effective_density_of_valence_states_at_300_K_per_cm3": 2.4e+20, "valence_top_at": "zone-boundary point k = (0.5, 0.5, 0)", "distance_to_the_next_valence_band_eV": 0.08}, "structure": {"cell": {"a": 3.7, "b": 4.05, "c": 13.061}, "sites": [["Ba", "2a", 0, 0, 0], ["Sr", "2a", 0, 0, 0.2926], ["Pd", "2a", 0, 0, 0.6457], ["O", "2a", 0, 0, 0.486], ["O", "2a", 0, 0, 0.8016], ["O", "2b", 0, 0.5, 0.6596]], "relaxed_in": "r²SCAN", "starting_structure": "a calculated one, made by putting other elements into a structure from the Materials Project or the Crystallography Open Database and relaxing it with the learned potential PET-OMat"}, "ground_state": {"method": "r²SCAN", "program": "dft", "energy_above_hull_meV_per_atom": 15, "magnetic_order": "none"}, "notes_on_the_results": {"notes": ["Holes, whose edge lies at the zone-boundary point k = (0.5, 0.5, 0): 1.08 mₑ along b, 2.41 along a and 340 along c, with a harmonic mean of 2.23. Their density-of-states mass, with all bands and valleys, is 4.55 mₑ. At the edge's own wavevector, the next band lies 0.19 eV lower. Among the states within 0.1 eV of the edge, that vertical distance falls to about 0.08 eV.", "The gap of these bands, 0.63 eV, is well under HSE06's with spin–orbit coupling, 2.04, so a light band's mass is probably too light.", "The remaining notes are on the crystal's structure and ground state.", "In our tests on compounds of Rh, Ir, Pd, Pt or Au with oxygen or a halogen, so narrow a gap in r²SCAN was typically 45 to 65% narrower than HSE06's, which may itself be too wide."], "on_the_method": {"known_error": "These bands' gap is far from HSE06's, which our tests don't cover, and a light band's mass can then be off by a factor of two or more."}}, "run_times": {"this_property": ["r²SCAN single point with band energies, 5 runs (6 atoms, 240 k-points): from 13 s (bands at 251 k-points) to 19 s (bands at 287 k-points) on 4 vCPUs (AMD EPYC), summing to 78 s.", "BoltzTraP2, band interpolation and Boltzmann transport (6 atoms, 3 bands, 608 irreducible k-points): 10 s on 4 vCPUs (Intel Xeon).", "Together these used 5.9 vCPU-minutes."]}}